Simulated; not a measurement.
{"material": "amorphous SiO₂/largely crystalline HfO₂ with an oxide layer of 50% Be and 50% Ce", "family": "dipole layers between amorphous silica and largely crystalline hafnia", "design": {"dopant": "Be", "codopant": "Ce", "share": 50}, "added_cations_1e14_per_cm2": {"Be": 3.63, "Ce": 3.63}, "method": "Learned potentials made this structure. NEP89 quenched the two films, and PET-MAD relaxed them, and then, with every mass set to 25 u, melted the middle of the stack at 5000 K, held it at 3200 K for 4.5 ps, cooled it to 1400 K in 9 ps and then to 100 K, and relaxed it. r²SCAN at 500 eV (PAW, Γ point, dipole correction) then relaxed it for up to 12 steps, towards 0.12 eV/Å. Atoms tagged 0 stayed where the potentials put them, and those tagged 2 moved as one body. The undoped stacks' and crystalline oxides' values were calculated beforehand in the DFT code, with the same PAW files. A threshold shift is the vacuum step of a blank, which is the same stack with a layer of HfO₂, less this stack's.", "check_against_measurements": "This method missed its check: for six elements, differences between mean shifts were 0.32 V off, where 0.25 was allowed and predicting no change gives 0.44. That supports a large change's direction, and not its size. The other quantities are unchecked. No measured shift was compared for Be. No measured shift was compared for Ce.", "limits": "There is no silicon channel, gate metal or fixed charge, and the layer was put at the interface by hand. The potentials have no explicit long-range electrostatics. PET-MAD's energies favour large dipoles more than r²SCAN's do, so it probably exaggerates differences between layers. The slab's free faces can set its gap. The melt's height is fixed by an assumed volume for each oxide, which the added thickness mostly repeats.", "note": "This is one small glass. Its step scatters from glass to glass by 0.6 to 1.2 V, depending on the layer, so only the mean of many is a prediction. A state's shares are as the DFT code divides it among the atoms, and another division would give other shares.", "zero_of_the_shifts": "The blank only adds HfO₂ to HfO₂, which should shift nothing, yet its vacuum step lies 0.26 ± 0.05 V from that of the stack with no layer, for an unknown cause. So the zero of these shifts is unsure by about that much, and those from the blank were mostly more negative than the measured ones.", "threshold_shift_of_all_cells_V": {"mean": -0.338, "standard_error": 0.061, "cells": 125, "mean_from_the_stack_with_no_layer": -0.088}, "r2SCAN": {"vacuum_step_hafnia_less_silica_eV": -1.023, "slab_gap_eV": 1.207, "highest_filled_state_shares": {"Si": 0.01, "O": 0.91, "Hf": 0.02, "Ce": 0.05, "Be": 0.01}, "lowest_empty_state_shares": {"Si": 0.0, "O": 0.03, "Hf": 0.0, "Ce": 0.96, "Be": 0.0}, "threshold_shift_V": -0.517, "largest_force_left_eV_per_angstrom": 0.127, "dopants": {"Be": {"effective_coordination_number": 3.4, "oxygen_bond_angstrom": 1.608, "share_of_its_oxygens_on_Si": 0.38, "share_of_its_oxygens_on_Hf": 0.62}, "Ce": {"effective_coordination_number": 4.93, "oxygen_bond_angstrom": 2.241, "share_of_its_oxygens_on_Si": 0.4, "share_of_its_oxygens_on_Hf": 0.7}}, "Si_O_Si_bridges": 40, "oxygens_on_one_Si": 16, "O_O_bonds": 0}, "structure_from_the_learned_potentials": {"cell_angstrom": [10.5, 10.5, 29.0], "elements": "Si O Si O O O O Si Si Si O Si Si O O O O O Si O O O Si Si O O Si O O Si Si O Si O O O O O Si O O Si O O O O O Si Si O O O O Si Si O O O O O O Si Si O O O O Si O Si O O O Hf Hf O Hf Hf O Hf Hf O O O O O O O O O Hf Hf Hf O O O O O O O Hf Hf Hf Hf O O O O Hf O O O Hf O O Hf O O O O O Hf O O O O O Hf O O O O Hf O Hf Hf Hf Hf O O O O O Hf O O O O Ce O Be O O Be Be O O O O Ce O Ce Ce Be", "tags": "11111001000011011001110101010110000100111000010100101100000111001011101122211121121121111122211112121112121211111212221211212212111211111211122111111111111111111111", "positions_angstrom": [[6.432, 6.647, 9.87], [0.489, 7.63, 13.135], [0.837, 4.231, 10.629], [1.098, 5.819, 10.957], [6.617, 9.713, 12.774], [4.228, 0.771, 6.136], [3.615, 0.023, 8.49], [0.856, 7.049, 9.901], [8.544, 1.323, 6.252], [1.654, 8.799, 6.756], [7.317, 7.693, 6.233], [6.32, 3.353, 6.288], [8.704, 3.149, 11.235], [7.045, 0.586, 9.549], [10.498, 6.438, 8.677], [5.038, 2.176, 10.137], [7.928, 3.586, 12.571], [3.289, 8.769, 6.587], [4.272, 9.977, 7.106], [2.283, 7.099, 17.693], [4.307, 0.179, 13.133], [4.913, 3.563, 12.787], [1.027, 1.058, 5.967], [6.438, 2.115, 9.322], [3.034, 5.487, 8.153], [6.126, 1.255, 14.605], [7.544, 6.204, 6.876], [10.405, 8.108, 10.609], [8.376, 9.32, 8.116], [5.707, 10.332, 13.983], [9.612, 4.04, 14.91], [3.107, 3.1, 7.262], [0.102, 6.146, 7.097], [7.594, 2.522, 5.703], [7.888, 10.376, 5.836], [7.638, 2.953, 10.037], [9.104, 5.886, 6.569], [1.35, 9.315, 8.298], [2.91, 10.488, 13.995], [9.757, 10.462, 9.962], [9.738, 4.255, 10.688], [2.081, 4.222, 7.797], [1.308, 1.248, 7.573], [0.946, 4.78, 6.79], [2.177, 1.953, 5.189], [3.602, 5.293, 10.788], [8.712, 1.345, 7.896], [7.088, 8.24, 12.318], [7.343, 9.203, 6.836], [6.665, 4.953, 6.295], [2.914, 0.103, 15.618], [1.139, 9.95, 5.709], [6.96, 7.964, 10.72], [3.539, 6.256, 9.515], [8.544, 0.18, 9.02], [5.803, 9.532, 7.228], [6.145, 2.661, 7.766], [0.892, 7.412, 6.448], [7.179, 6.339, 8.454], [0.245, 3.151, 14.216], [1.35, 3.725, 9.173], [0.172, 0.67, 11.068], [2.012, 0.276, 8.684], [4.918, 3.121, 5.451], [2.407, 7.456, 9.681], [10.025, 1.533, 5.607], [1.636, 0.811, 10.232], [10.192, 8.56, 12.135], [6.503, 5.455, 10.943], [3.613, 2.255, 5.962], [4.94, 7.012, 9.328], [8.689, 8.32, 12.678], [2.145, 9.609, 21.962], [9.151, 7.938, 23.092], [0.412, 5.501, 21.484], [5.586, 6.888, 17.425], [9.147, 2.669, 20.85], [5.786, 7.172, 15.36], [9.161, 4.512, 21.99], [9.158, 2.31, 17.168], [5.569, 7.788, 19.187], [7.402, 6.693, 23.22], [5.537, 1.559, 19.058], [7.494, 1.048, 20.63], [5.65, 1.545, 22.666], [0.266, 8.838, 19.384], [8.333, 3.116, 15.422], [9.149, 0.59, 18.449], [7.664, 7.858, 15.659], [2.188, 1.336, 13.44], [3.892, 0.21, 22.499], [7.394, 0.209, 22.511], [5.649, 7.946, 23.086], [4.023, 6.232, 19.534], [3.898, 3.587, 20.387], [0.243, 10.092, 12.261], [2.321, 9.633, 18.0], [3.904, 9.132, 23.802], [3.888, 8.903, 19.839], [9.152, 1.542, 22.682], [0.646, 0.284, 18.61], [0.82, 5.623, 17.436], [3.922, 0.265, 18.859], [3.912, 5.504, 21.482], [4.332, 2.833, 16.485], [2.151, 1.546, 22.664], [7.621, 5.92, 19.466], [2.14, 7.039, 21.286], [2.282, 8.542, 16.094], [3.873, 1.038, 20.743], [5.362, 9.12, 14.99], [0.478, 1.472, 16.924], [2.146, 2.589, 20.84], [5.662, 4.518, 21.979], [9.578, 6.762, 17.429], [0.391, 0.208, 22.509], [5.642, 7.038, 21.28], [3.902, 6.691, 23.223], [10.323, 4.11, 16.461], [0.397, 9.128, 23.811], [2.666, 6.214, 13.191], [7.118, 0.283, 18.69], [7.391, 9.13, 23.811], [7.521, 8.71, 19.272], [2.161, 4.516, 21.981], [0.402, 6.687, 23.229], [7.29, 3.605, 20.454], [7.417, 5.502, 21.482], [0.423, 3.57, 20.51], [6.417, 7.023, 13.211], [2.242, 1.534, 18.986], [5.651, 9.61, 21.95], [6.431, 4.857, 12.872], [6.381, 4.077, 17.703], [6.228, 2.854, 15.872], [9.126, 7.461, 19.222], [5.592, 2.583, 20.892], [2.148, 7.941, 23.091], [6.032, 4.937, 14.936], [5.495, 9.653, 18.111], [0.313, 1.041, 20.605], [9.155, 7.034, 21.284], [9.145, 9.605, 21.965], [2.121, 7.918, 19.448], [1.2, 6.542, 15.56], [0.489, 6.179, 19.514], [0.394, 9.019, 16.03], [3.726, 6.925, 15.507], [1.962, 2.64, 15.559], [2.242, 4.27, 17.884], [2.003, 7.569, 13.28], [1.847, 3.69, 11.775], [9.808, 1.942, 11.512], [7.498, 4.337, 18.816], [2.653, 5.931, 14.764], [8.902, 3.414, 18.758], [2.742, 4.434, 15.209], [9.11, 5.461, 14.394], [7.273, 1.48, 17.055], [4.224, 4.88, 17.493], [2.5, 8.904, 13.9], [3.697, 2.339, 11.772], [9.587, 7.493, 15.173], [2.535, 5.358, 11.925]]}, "structure_after_r2SCAN": {"cell_angstrom": [10.5, 10.5, 29.0], "elements": "Si O Si O O O O Si Si Si O Si Si O O O O O Si O O O Si Si O O Si O O Si Si O Si O O O O O Si O O Si O O O O O Si Si O O O O Si Si O O O O O O Si Si O O O O Si O Si O O O Hf Hf O Hf Hf O Hf Hf O O O O O O O O O Hf Hf Hf O O O O O O O Hf Hf Hf Hf O O O O Hf O O O Hf O O Hf O O O O O Hf O O O O O Hf O O O O Hf O Hf Hf Hf Hf O O O O O Hf O O O O Ce O Be O O Be Be O O O O Ce O Ce Ce Be", "tags": "11111001000011011001110101010110000100111000010100101100000111001011101122211121121121111122211112121112121211111212221211212212111211111211122111111111111111111111", "positions_angstrom": [[6.469, 6.641, 9.87], [0.822, 7.718, 13.11], [0.876, 4.26, 10.633], [1.165, 5.841, 10.954], [7.0, 9.677, 12.669], [4.228, 0.771, 6.136], [3.615, 0.023, 8.49], [0.921, 7.05, 9.869], [8.544, 1.323, 6.252], [1.654, 8.799, 6.756], [7.317, 7.693, 6.233], [6.32, 3.353, 6.288], [8.736, 3.176, 11.222], [7.055, 0.602, 9.558], [10.498, 6.438, 8.677], [5.115, 2.24, 10.15], [7.926, 3.582, 12.548], [3.289, 8.769, 6.587], [4.272, 9.977, 7.106], [3.05, 6.841, 17.592], [4.744, 0.172, 13.137], [4.836, 3.589, 12.884], [1.027, 1.058, 5.967], [6.495, 2.141, 9.307], [3.034, 5.487, 8.153], [6.684, 1.218, 14.494], [7.544, 6.204, 6.876], [10.576, 8.179, 10.589], [8.376, 9.32, 8.116], [6.169, 10.304, 13.93], [10.253, 3.99, 14.93], [3.107, 3.1, 7.262], [0.102, 6.146, 7.097], [7.594, 2.522, 5.703], [7.888, 10.376, 5.836], [7.719, 2.976, 9.986], [9.104, 5.886, 6.569], [1.35, 9.315, 8.298], [3.355, 10.422, 13.966], [9.748, 10.484, 9.978], [9.78, 4.301, 10.742], [2.081, 4.222, 7.797], [1.308, 1.248, 7.573], [0.946, 4.78, 6.79], [2.177, 1.953, 5.189], [3.667, 5.249, 10.726], [8.712, 1.345, 7.896], [7.367, 8.16, 12.274], [7.343, 9.203, 6.836], [6.665, 4.953, 6.295], [3.434, 0.082, 15.576], [1.139, 9.95, 5.709], [7.129, 7.907, 10.69], [3.592, 6.255, 9.489], [8.544, 0.18, 9.02], [5.803, 9.532, 7.228], [6.145, 2.661, 7.766], [0.892, 7.412, 6.448], [7.179, 6.339, 8.454], [0.924, 3.133, 14.231], [1.346, 3.726, 9.173], [0.178, 0.688, 11.068], [2.012, 0.276, 8.684], [4.918, 3.121, 5.451], [2.466, 7.453, 9.635], [10.025, 1.533, 5.607], [1.64, 0.815, 10.226], [10.409, 8.553, 12.136], [6.496, 5.423, 10.91], [3.613, 2.255, 5.962], [4.979, 7.052, 9.353], [8.951, 8.128, 12.654], [2.867, 9.285, 21.86], [9.873, 7.613, 22.99], [1.134, 5.177, 21.381], [6.146, 6.653, 17.362], [9.886, 2.328, 20.762], [6.308, 7.112, 15.343], [9.882, 4.187, 21.887], [9.808, 2.114, 17.065], [6.325, 7.534, 19.125], [8.124, 6.368, 23.118], [6.25, 1.298, 18.942], [8.202, 0.72, 20.517], [6.371, 1.221, 22.564], [1.016, 8.552, 19.307], [8.955, 3.048, 15.34], [9.853, 0.35, 18.276], [8.186, 7.803, 15.69], [2.554, 1.214, 13.38], [4.614, -0.114, 22.397], [8.115, -0.115, 22.408], [6.37, 7.622, 22.983], [4.717, 5.964, 19.469], [4.623, 3.295, 20.251], [0.285, 10.137, 12.28], [3.158, 9.323, 17.944], [4.626, 8.808, 23.7], [4.643, 8.614, 19.808], [9.874, 1.217, 22.58], [1.336, -0.088, 18.284], [1.597, 5.426, 17.286], [4.654, -0.02, 18.807], [4.634, 5.18, 21.38], [4.899, 2.772, 16.28], [2.873, 1.221, 22.562], [8.316, 5.633, 19.368], [2.862, 6.714, 21.183], [2.911, 8.453, 16.073], [4.588, 0.775, 20.661], [5.907, 9.109, 14.973], [1.166, 1.378, 16.797], [2.837, 2.249, 20.693], [6.384, 4.194, 21.877], [10.305, 6.547, 17.335], [1.113, -0.117, 22.407], [6.364, 6.713, 21.177], [4.623, 6.366, 23.12], [10.937, 3.939, 16.476], [1.119, 8.803, 23.708], [2.946, 6.125, 13.18], [7.84, 0.033, 18.557], [8.113, 8.806, 23.708], [8.277, 8.436, 19.169], [2.883, 4.191, 21.878], [1.124, 6.362, 23.127], [8.008, 3.289, 20.374], [8.139, 5.178, 21.38], [1.132, 3.265, 20.412], [6.671, 6.974, 13.178], [2.944, 1.186, 18.831], [6.372, 9.286, 21.848], [6.418, 4.826, 12.83], [7.035, 3.822, 17.656], [6.88, 2.742, 15.815], [9.886, 7.196, 19.159], [6.304, 2.279, 20.808], [2.87, 7.617, 22.988], [6.495, 4.9, 14.899], [6.236, 9.37, 18.05], [1.029, 0.738, 20.502], [9.876, 6.71, 21.182], [9.867, 9.281, 21.862], [2.876, 7.63, 19.378], [1.775, 6.773, 15.432], [1.21, 5.893, 19.396], [1.034, 9.093, 16.487], [4.292, 6.975, 15.311], [2.59, 2.559, 15.591], [2.856, 4.004, 18.048], [2.302, 7.511, 13.34], [1.91, 3.684, 11.741], [9.842, 1.975, 11.52], [8.184, 4.054, 18.765], [3.142, 5.964, 14.764], [9.568, 3.13, 18.68], [3.042, 4.672, 15.68], [9.855, 5.452, 14.473], [7.929, 1.281, 16.916], [4.828, 4.633, 17.587], [2.893, 8.87, 13.869], [3.739, 2.326, 11.739], [10.127, 7.511, 15.274], [2.67, 5.314, 11.909]]}, "run_times": ["melt and quench of 2 cells with the learned potential PET-MAD, 64 runs (164 atoms): 2,115 to 5,025 s each on 4 vCPUs (AMD EPYC, Intel Xeon).", "r²SCAN relaxation, 128 runs (164 atoms): 393 to 2,494 s each on 16 vCPUs (AMD EPYC, Intel Xeon).", "HSE06 single point, 4 runs (164 atoms): 397 to 763 s each on 16 vCPUs (AMD EPYC)."]}